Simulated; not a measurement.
{"formula": "Na4Sc3InS8", "space_group": "R-3m", "property": "relaxed structure and formation energy", "method": {"name": "r²SCAN", "program": "dft", "known_error": "On compounds other than oxides and halides in our tests, it missed measured formation enthalpies by 0.06 eV per atom and volumes by 1.6% on average. Its competing phases and elements may have used any of our builds. Put on one zero, their energies agreed within 0.13 meV per atom in nine of ten, but about one magnetic run in fifty ended in another state."}, "notes": ["A learned potential took the relaxation's first steps, and DFT finished it. No distortion of lower symmetry was looked for, except any that an order of spins or orbitals brings, so the crystal may be unstable against one.", "The hull is built from a list of measured and predicted phases of these elements, in the same method. Most of those were relaxed by a learned potential and then loosely by DFT, which in a few left the potential's cell as it was.", "In our tests the cohesive energies of 22 transition metals missed by 0.4 eV per atom on average, and a compound carries its elements' errors in proportion.", "A label such as Na1 counts that element's sites, in the structure's order.", "The formation energy is relative to bcc Na, hcp Sc (ferromagnetic in r²SCAN, unlike the real metal; the moments lower that metal by about 40 meV per Sc atom), tetragonal In and orthorhombic S₈.", "Our list of phases has no other structure of this formula, so none was compared.", "The gap in r²SCAN is typically 20 to 30% too narrow, by our tests."], "caution": "Some of these results are doubtful; see the notes after them.", "structure": {"cell": {"a": 7.556, "c": 19.769}, "sites": [["Na", "3a", 0, 0, 0], ["Na", "9e", 0.5, 0, 0], ["Sc", "9d", 0.5, 0, 0.5], ["In", "3b", 0, 0, 0.5], ["S", "6c", 0, 0, 0.2386], ["S", "18h", 0.1648, 0.8352, 0.0936]], "relaxed_in": "r²SCAN", "before_relaxation": {"source": "a calculated one from the Alexandria database", "space_group": "R-3m", "cell": {"a": 7.587, "c": 19.945}, "sites": [["Na", "3a", 0, 0, 0], ["Na", "9e", 0.5, 0, 0], ["Sc", "9d", 0.5, 0, 0.5], ["In", "3b", 0, 0, 0.5], ["S", "6c", 0, 0, 0.2381], ["S", "18h", 0.1642, 0.8358, 0.0938]]}}, "values": {"formation_energy_eV_per_atom": -1.777, "energy_above_hull_meV_per_atom": 14, "cohesive_energy_eV_per_atom": 4.43, "band_gap_eV": 1.71, "density_g_per_cm3": 3.05, "volume_Å3_per_atom": 20.36, "magnetic_order": "none", "dimensions_of_bonding": 3, "is_polar": false, "nearest_neighbours_Å": {"Sc–S": 2.6, "In–S": 2.64, "Na–S": 2.84}, "neighbours": {"Na1": "6 S at 2.84 Å [NaS₆ octahedron, angles 82 to 98°]", "Na2": "6 S at 2.87 Å [NaS₆ octahedron, angles 82 to 98°]", "Sc": "6 S (2 at 2.60 and 4 at 2.61 Å) [ScS₆ octahedron]", "In": "6 S at 2.64 Å [InS₆ octahedron]", "S1": "3 Sc at 2.60 Å and 3 Na at 2.87 Å", "S2": "2 Sc at 2.61 Å, 1 In at 2.64 Å and 3 Na (1 at 2.84 and 2 at 2.87 Å)"}, "shortest_distances_of_other_pairs_Å": {"Na–Na": 3.78, "Sc–Sc": 3.78, "Sc–In": 3.78, "Na–Sc": 3.95, "Na–In": 3.95}, "lowest_mixture_of_other_formulas": [{"formula": "NaScS2", "space_group": "R-3m", "share_of_atoms": 0.75, "formation_energy_eV_per_atom": -2.018, "structure_is_from": "the Materials Project"}, {"formula": "NaInS2", "space_group": "R-3m", "share_of_atoms": 0.25, "formation_energy_eV_per_atom": -1.107, "structure_is_from": "the Materials Project"}], "energy_above_that_mixture_meV_per_atom": 14}, "notes_on_the_results": {"notes": ["Through its 6 S, Na1 shares edges with 6 Na and 6 Sc, and corners with 6 In. Through its 6 S, Na2 shares edges with 6 Na, 4 Sc and 2 In, and corners with 6 Sc. Through its 6 S, Sc shares edges with 6 Na, 4 Sc and 2 In, and corners with 6 Na. Through its 6 S, In shares edges with 6 Na and 6 Sc, and corners with 6 Na.", "No moments survive from a start with parallel spins.", "Whether the band gap is direct is left open, since the calculated cell is nearly 4 copies of a smaller one, whose bands it folds together."]}, "run_times": {"relaxation_and_ground_state": ["The learned potential PET-MAD, first guess at the structure, which DFT may not use (16 atoms): 11 s on 4 vCPUs (Intel Xeon).", "r²SCAN single point, 2 runs (16 atoms): 21 s (3×3×3 k-mesh, spin-polarised) and 31 s (5×5×5 k-mesh) on 4 vCPUs (Intel Xeon).", "r²SCAN relaxation (16 atoms, 3×3×3 k-mesh, 5 steps): 31 s on 4 vCPUs (Intel Xeon).", "r²SCAN single point with band energies, 2 runs (16 atoms, 3×3×3 k-mesh): 8 s (bands at 3 k-points) and 40 s (bands at 39 k-points) on 4 vCPUs (Intel Xeon).", "Together these used 9.5 vCPU-minutes."]}}